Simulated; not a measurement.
{"series": "dissociative adsorption, as the strain changes (reaction: PH₃(g) → PH₂* + H*; crystal: Si₀.₅Ge₀.₅; face: (001)-2×1; cover of the other sites: none; at the two atoms of one dimer (bare Si and bare Si))", "what_changes": "the strain", "about": "These values are gathered from the members' own records, and the series may have further members that aren't given here. A pair of members is compared in the methods that have both. The methods disagree on it if two put it in opposite orders, each by more than any stated margin, and it's otherwise too close to tell if one is within that margin. Signs are counted likewise. A percentage is null where the mean size is within the margin. Agreement between methods doesn't show that they're right.", "quantities": [{"quantity": "the barrier from the lowest earlier minimum on the surface to the saddle, in eV", "methods_and_checks": ["Plane-wave PAW DFT on slabs in the DFT code, with no zero-point terms. A learned potential proposed the structures, r²SCAN+rVV10 converged them, and any other method is a single point on those. This sort of step missed our check against measurements. Against 3 measured activation energies of hydrides' and HCl's sticking on Si(001) and Ge(001), with zero-point terms added and the lowest of our mechanisms for each, r²SCAN+rVV10 was off by 0.33 eV on average (98% of their mean size), and too low in each. On the same structures the error was 0.26 eV (77%) in HSE06-D3(BJ), 0.21 eV (62%) in rev-vdW-DF2, 0.19 eV (57%) in RPBE. An apparent activation energy of sticking is only a rough measure of the saddle's energy from the gas. RPBE has no dispersion term, so can put a state that dispersion binds, as it does a large adsorbed molecule, far too high. The methods' agreement is therefore also counted without it."], "members": [{"member": "that of growth on Si", "r²SCAN+rVV10": 0.88, "HSE06-D3(BJ)": 0.97, "rev-vdW-DF2": 0.87, "RPBE": 0.83}, {"member": "none", "r²SCAN+rVV10": 0.84, "HSE06-D3(BJ)": 0.92, "rev-vdW-DF2": 0.84, "RPBE": 0.8}], "agreement": {"margin": 0.03, "all methods but RPBE": {"on_each_member's_sign": {"agree": 2, "disagree": 0}, "on_each_pair's_order": {"agree": 0, "disagree": 0, "too_close_to_tell": 1}}, "all methods": {"on_each_member's_sign": {"agree": 2, "disagree": 0}, "on_each_pair's_order": {"agree": 0, "disagree": 0, "too_close_to_tell": 1}}, "HSE06-D3(BJ) against r²SCAN+rVV10": {"on_each_member's_sign": {"agree": 2, "disagree": 0}, "on_each_pair's_order": {"agree": 1, "disagree": 0}, "mean_difference": 0.085, "mean_absolute_difference_as_percent_of_the_mean_size": 9.9, "mean_absolute_difference_in_changes_between_members_as_percent_of_their_mean_size": 25.0}, "rev-vdW-DF2 against r²SCAN+rVV10": {"on_each_member's_sign": {"agree": 2, "disagree": 0}, "on_each_pair's_order": {"agree": 0, "disagree": 0, "too_close_to_tell": 1}, "mean_difference": -0.005, "mean_absolute_difference_as_percent_of_the_mean_size": 0.6, "mean_absolute_difference_in_changes_between_members_as_percent_of_their_mean_size": 25.0}, "RPBE against r²SCAN+rVV10": {"on_each_member's_sign": {"agree": 2, "disagree": 0}, "on_each_pair's_order": {"agree": 0, "disagree": 0, "too_close_to_tell": 1}, "mean_difference": -0.045, "mean_absolute_difference_as_percent_of_the_mean_size": 5.2, "mean_absolute_difference_in_changes_between_members_as_percent_of_their_mean_size": 25.0}}}, {"quantity": "the largest rise on the whole way from the reactants to the products, any desorption included, in eV", "methods_and_checks": ["Plane-wave PAW DFT on slabs in the DFT code, with no zero-point terms. A learned potential proposed the structures, r²SCAN+rVV10 converged them, and any other method is a single point on those. This sort of step missed our check against measurements. Against 3 measured activation energies of hydrides' and HCl's sticking on Si(001) and Ge(001), with zero-point terms added and the lowest of our mechanisms for each, r²SCAN+rVV10 was off by 0.33 eV on average (98% of their mean size), and too low in each. On the same structures the error was 0.26 eV (77%) in HSE06-D3(BJ), 0.21 eV (62%) in rev-vdW-DF2, 0.19 eV (57%) in RPBE. An apparent activation energy of sticking is only a rough measure of the saddle's energy from the gas. RPBE has no dispersion term, so can put a state that dispersion binds, as it does a large adsorbed molecule, far too high. The methods' agreement is therefore also counted without it."], "members": [{"member": "that of growth on Si", "r²SCAN+rVV10": 0.88, "HSE06-D3(BJ)": 0.97, "rev-vdW-DF2": 0.87, "RPBE": 0.83}, {"member": "none", "r²SCAN+rVV10": 0.84, "HSE06-D3(BJ)": 0.92, "rev-vdW-DF2": 0.84, "RPBE": 0.8}], "agreement": {"margin": 0.03, "all methods but RPBE": {"on_each_member's_sign": {"agree": 2, "disagree": 0}, "on_each_pair's_order": {"agree": 0, "disagree": 0, "too_close_to_tell": 1}}, "all methods": {"on_each_member's_sign": {"agree": 2, "disagree": 0}, "on_each_pair's_order": {"agree": 0, "disagree": 0, "too_close_to_tell": 1}}, "HSE06-D3(BJ) against r²SCAN+rVV10": {"on_each_member's_sign": {"agree": 2, "disagree": 0}, "on_each_pair's_order": {"agree": 1, "disagree": 0}, "mean_difference": 0.085, "mean_absolute_difference_as_percent_of_the_mean_size": 9.9, "mean_absolute_difference_in_changes_between_members_as_percent_of_their_mean_size": 25.0}, "rev-vdW-DF2 against r²SCAN+rVV10": {"on_each_member's_sign": {"agree": 2, "disagree": 0}, "on_each_pair's_order": {"agree": 0, "disagree": 0, "too_close_to_tell": 1}, "mean_difference": -0.005, "mean_absolute_difference_as_percent_of_the_mean_size": 0.6, "mean_absolute_difference_in_changes_between_members_as_percent_of_their_mean_size": 25.0}, "RPBE against r²SCAN+rVV10": {"on_each_member's_sign": {"agree": 2, "disagree": 0}, "on_each_pair's_order": {"agree": 0, "disagree": 0, "too_close_to_tell": 1}, "mean_difference": -0.045, "mean_absolute_difference_as_percent_of_the_mean_size": 5.2, "mean_absolute_difference_in_changes_between_members_as_percent_of_their_mean_size": 25.0}}}, {"quantity": "the saddle's energy from the gas, in eV", "methods_and_checks": ["Plane-wave PAW DFT on slabs in the DFT code, with no zero-point terms. A learned potential proposed the structures, r²SCAN+rVV10 converged them, and any other method is a single point on those. This sort of step missed our check against measurements. Against 3 measured activation energies of hydrides' and HCl's sticking on Si(001) and Ge(001), with zero-point terms added and the lowest of our mechanisms for each, r²SCAN+rVV10 was off by 0.33 eV on average (98% of their mean size), and too low in each. On the same structures the error was 0.26 eV (77%) in HSE06-D3(BJ), 0.21 eV (62%) in rev-vdW-DF2, 0.19 eV (57%) in RPBE. An apparent activation energy of sticking is only a rough measure of the saddle's energy from the gas. RPBE has no dispersion term, so can put a state that dispersion binds, as it does a large adsorbed molecule, far too high. The methods' agreement is therefore also counted without it."], "members": [{"member": "that of growth on Si", "r²SCAN+rVV10": -0.5, "HSE06-D3(BJ)": -0.53, "rev-vdW-DF2": -0.31, "RPBE": 0.1}, {"member": "none", "r²SCAN+rVV10": -0.53, "HSE06-D3(BJ)": -0.56, "rev-vdW-DF2": -0.35, "RPBE": 0.05}], "agreement": {"margin": 0.03, "all methods but RPBE": {"on_each_member's_sign": {"agree": 2, "disagree": 0}, "on_each_pair's_order": {"agree": 0, "disagree": 0, "too_close_to_tell": 1}}, "all methods": {"on_each_member's_sign": {"agree": 0, "disagree": 2}, "on_each_pair's_order": {"agree": 0, "disagree": 0, "too_close_to_tell": 1}}, "HSE06-D3(BJ) against r²SCAN+rVV10": {"on_each_member's_sign": {"agree": 2, "disagree": 0}, "on_each_pair's_order": {"agree": 0, "disagree": 0, "too_close_to_tell": 1}, "mean_difference": -0.03, "mean_absolute_difference_as_percent_of_the_mean_size": 5.8, "mean_absolute_difference_in_changes_between_members_as_percent_of_their_mean_size": 0.0}, "rev-vdW-DF2 against r²SCAN+rVV10": {"on_each_member's_sign": {"agree": 2, "disagree": 0}, "on_each_pair's_order": {"agree": 0, "disagree": 0, "too_close_to_tell": 1}, "mean_difference": 0.185, "mean_absolute_difference_as_percent_of_the_mean_size": 35.9, "mean_absolute_difference_in_changes_between_members_as_percent_of_their_mean_size": 33.3}, "RPBE against r²SCAN+rVV10": {"on_each_member's_sign": {"agree": 0, "disagree": 2}, "on_each_pair's_order": {"agree": 0, "disagree": 0, "too_close_to_tell": 1}, "mean_difference": 0.59, "mean_absolute_difference_as_percent_of_the_mean_size": 114.6, "mean_absolute_difference_in_changes_between_members_as_percent_of_their_mean_size": 66.7}}}, {"quantity": "the adsorption energy, in eV", "methods_and_checks": ["Plane-wave PAW DFT on slabs in the DFT code, with no zero-point terms. A learned potential proposed the structures, r²SCAN+rVV10 converged them, and any other method is a single point on those. This sort of step missed our check against measurements. Against 3 measured activation energies of hydrides' and HCl's sticking on Si(001) and Ge(001), with zero-point terms added and the lowest of our mechanisms for each, r²SCAN+rVV10 was off by 0.33 eV on average (98% of their mean size), and too low in each. On the same structures the error was 0.26 eV (77%) in HSE06-D3(BJ), 0.21 eV (62%) in rev-vdW-DF2, 0.19 eV (57%) in RPBE. An apparent activation energy of sticking is only a rough measure of the saddle's energy from the gas. RPBE has no dispersion term, so can put a state that dispersion binds, as it does a large adsorbed molecule, far too high. The methods' agreement is therefore also counted without it."], "members": [{"member": "that of growth on Si", "r²SCAN+rVV10": -1.38, "HSE06-D3(BJ)": -1.5, "rev-vdW-DF2": -1.18, "RPBE": -0.73}, {"member": "none", "r²SCAN+rVV10": -1.37, "HSE06-D3(BJ)": -1.48, "rev-vdW-DF2": -1.18, "RPBE": -0.74}], "agreement": {"margin": 0.03, "all methods but RPBE": {"on_each_member's_sign": {"agree": 2, "disagree": 0}, "on_each_pair's_order": {"agree": 0, "disagree": 0, "too_close_to_tell": 1}}, "all methods": {"on_each_member's_sign": {"agree": 2, "disagree": 0}, "on_each_pair's_order": {"agree": 0, "disagree": 0, "too_close_to_tell": 1}}, "HSE06-D3(BJ) against r²SCAN+rVV10": {"on_each_member's_sign": {"agree": 2, "disagree": 0}, "on_each_pair's_order": {"agree": 0, "disagree": 0, "too_close_to_tell": 1}, "mean_difference": -0.115, "mean_absolute_difference_as_percent_of_the_mean_size": 8.4, "mean_absolute_difference_in_changes_between_members_as_percent_of_their_mean_size": null}, "rev-vdW-DF2 against r²SCAN+rVV10": {"on_each_member's_sign": {"agree": 2, "disagree": 0}, "on_each_pair's_order": {"agree": 0, "disagree": 0, "too_close_to_tell": 1}, "mean_difference": 0.195, "mean_absolute_difference_as_percent_of_the_mean_size": 14.2, "mean_absolute_difference_in_changes_between_members_as_percent_of_their_mean_size": null}, "RPBE against r²SCAN+rVV10": {"on_each_member's_sign": {"agree": 2, "disagree": 0}, "on_each_pair's_order": {"agree": 0, "disagree": 0, "too_close_to_tell": 1}, "mean_difference": 0.64, "mean_absolute_difference_as_percent_of_the_mean_size": 46.5, "mean_absolute_difference_in_changes_between_members_as_percent_of_their_mean_size": null}}}, {"quantity": "the reaction energy, in eV", "methods_and_checks": ["Plane-wave PAW DFT on slabs in the DFT code, with no zero-point terms. A learned potential proposed the structures, r²SCAN+rVV10 converged them, and any other method is a single point on those. This sort of step missed our check against measurements. Against 3 measured activation energies of hydrides' and HCl's sticking on Si(001) and Ge(001), with zero-point terms added and the lowest of our mechanisms for each, r²SCAN+rVV10 was off by 0.33 eV on average (98% of their mean size), and too low in each. On the same structures the error was 0.26 eV (77%) in HSE06-D3(BJ), 0.21 eV (62%) in rev-vdW-DF2, 0.19 eV (57%) in RPBE. An apparent activation energy of sticking is only a rough measure of the saddle's energy from the gas. RPBE has no dispersion term, so can put a state that dispersion binds, as it does a large adsorbed molecule, far too high. The methods' agreement is therefore also counted without it."], "members": [{"member": "that of growth on Si", "r²SCAN+rVV10": -2.3, "HSE06-D3(BJ)": -2.33, "rev-vdW-DF2": -2.01, "RPBE": -1.61}, {"member": "none", "r²SCAN+rVV10": -2.32, "HSE06-D3(BJ)": -2.34, "rev-vdW-DF2": -2.03, "RPBE": -1.66}], "agreement": {"margin": 0.03, "all methods but RPBE": {"on_each_member's_sign": {"agree": 2, "disagree": 0}, "on_each_pair's_order": {"agree": 0, "disagree": 0, "too_close_to_tell": 1}}, "all methods": {"on_each_member's_sign": {"agree": 2, "disagree": 0}, "on_each_pair's_order": {"agree": 0, "disagree": 0, "too_close_to_tell": 1}}, "HSE06-D3(BJ) against r²SCAN+rVV10": {"on_each_member's_sign": {"agree": 2, "disagree": 0}, "on_each_pair's_order": {"agree": 0, "disagree": 0, "too_close_to_tell": 1}, "mean_difference": -0.025, "mean_absolute_difference_as_percent_of_the_mean_size": 1.1, "mean_absolute_difference_in_changes_between_members_as_percent_of_their_mean_size": null}, "rev-vdW-DF2 against r²SCAN+rVV10": {"on_each_member's_sign": {"agree": 2, "disagree": 0}, "on_each_pair's_order": {"agree": 0, "disagree": 0, "too_close_to_tell": 1}, "mean_difference": 0.29, "mean_absolute_difference_as_percent_of_the_mean_size": 12.6, "mean_absolute_difference_in_changes_between_members_as_percent_of_their_mean_size": null}, "RPBE against r²SCAN+rVV10": {"on_each_member's_sign": {"agree": 2, "disagree": 0}, "on_each_pair's_order": {"agree": 0, "disagree": 0, "too_close_to_tell": 1}, "mean_difference": 0.675, "mean_absolute_difference_as_percent_of_the_mean_size": 29.2, "mean_absolute_difference_in_changes_between_members_as_percent_of_their_mean_size": null}}}]}